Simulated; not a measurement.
{"property": "adsorption energy", "adsorbate": "HCl", "adsorbate_name": "hydrogen chloride", "adsorbate_formula": "HCl", "surface": "Ir(111), with a quarter layer of O in fcc hollows (2×2)", "series": ["Adsorption of the hydrides of Si, P, S and Cl on Ir(111), with a quarter layer of O in fcc hollows (2×2), changing the element", "Adsorption of the hydrogen halides on Ir(111), with a quarter layer of O in fcc hollows (2×2), changing the halogen", "Adsorption of chlorinating gases on Ir(111), with a quarter layer of O in fcc hollows (2×2), changing the gas", "Adsorption of HCl on metals with adsorbed O, changing the metal, with its usual cover of O"], "definition": "The energy of the slab with one adsorbate, less those of the relaxed clean slab and the free adsorbate, so that a negative one means binding. It has no zero-point, thermal or spin–orbit term.", "method": "Plane-wave PAW DFT, with a dipole correction and Gaussian smearing of 0.2 eV, extrapolated to none. r²SCAN+rVV10 relaxed the slabs at a cutoff of 570 eV with a shifted 2×2 mesh, and their energies are single points with a shifted 3×3 mesh. rev-vdW-DF2, vdW-DF2 and RPBE each relaxed the lowest structure and its references again, with no search of its own (so a looser form may be lower in it) and with the slab scaled to its own lattice, at 510 eV (570 for vdW-DF2). The free adsorbate is in a box, at Γ with 0.01 eV of smearing. The DFT code's cutoffs are the middle of a smooth edge, and its single points have its search for lower electronic states. The slab's runs have no spin.", "slab": "The slab was cut from the bulk crystal, with 4 atomic layers. The lowest 2 are held at the bulk's places. Its cell has 64 Ir and 4 O, and one adsorbate on one side, which is 0.98 per nm².", "search": "The learned potential PET-MAD with D3 and another learned potential proposed poses from 208 starts and 24 further moves. DFT took a few steps in 13 trials, and went on to relax 5. The search was for the whole molecule, and didn't look for its reactions, whose products may lie much lower. Starts were put in contact, so a barrier may lie between the gas and a structure here.", "known_errors": "This sort of face wasn't checked against measurements. On others r²SCAN+rVV10 mostly bound small adsorbates too strongly, with mean errors of 23% for atoms, radicals and CO on bare metals, 31% for other molecules there and 41% on bare conducting compounds. Against the RPA on its own structures, on Cu, Ru, Mo and TiN, r²SCAN+rVV10 bound molecules more strongly by 0.42 eV on average (44%, in 38 cases), and atoms and radicals by 0.45 eV (12%, in 17). rev-vdW-DF2 did so by 21% and 13%. In 70 random cases, two searches that were at least as thorough as this one differed by over 0.05 eV in five (by up to 1.2 eV, or about 50%), and in a sixth only one of them found a minimum with the molecule whole. So a lower structure is missed in a few per cent or more. In 25 cases, 1.3 to 2 times the area moved the energy by 0.02 eV on average (1%), and 0.19 at most. On ten metallic faces two more held layers moved CO's and O's energies by 0.06 eV on average (2%), and by 0.13 at most. ", "adsorption_energy_eV": {"r²SCAN+rVV10": -0.63, "rev-vdW-DF2": -0.5, "vdW-DF2": -0.3, "RPBE": -0.06}, "agreement": "The 4 functionals agree on the sign. They span 0.57 eV, or 90% of r²SCAN+rVV10's value.", "lower_product_from_another_start": {"about": "So in r²SCAN+rVV10 the whole adsorbate is at best metastable. The barrier to this wasn't calculated and may be high, and other products may lie lower.", "binding": "It is split into Cl (bonded to the surface's Ir) and H (bonded to the surface's Ir). Within the adsorbate 1 Cl–H bond opened.", "energy_from_the_same_zero_eV": {"r²SCAN+rVV10": -1.39, "rev-vdW-DF2": -1.19, "vdW-DF2": -0.89, "RPBE": -0.58}}, "in_r²SCAN+rVV10": {"geometry": {"about": "A bond here is a distance within 0.4 Å of the sum of two covalent radii, or 0.3 Å with H.", "binding": "Its Cl is bonded to 1 Ir of the surface. It donates 1 hydrogen bond.", "bonds_to_the_surface": {"adsorbate Cl to surface Ir": {"ang": [2.54], "bond_index_ICOBI": [0.23]}}, "hydrogen_bonds_ang": [{"adsorbate Cl–H···O": 2.0}], "height_of_its_lowest_Cl_over_the_outermost_O_ang": 1.31, "its_most_changed_bonds_free_and_adsorbed_ang": {"Cl–H": [[1.278, 1.308]]}, "largest_move_in_the_slab_but_for_H_ang": {"O": 0.06}, "shortest_distance_to_its_periodic_images_ang": 9.73}, "parts_of_the_energy_eV": {"straining_the_slab": 0.07, "straining_the_adsorbate": 0.01, "joining_the_two_in_those_shapes": -0.71}, "rVV10's_term_within_the_whole_eV": -0.23, "bader_charges_e": {"net_on_the_adsorbate's_atoms": 0.12, "at_its_closest_bonds_before_and_after": {"adsorbate Cl": [-0.29, -0.25], "surface Ir": [-0.06, 0.03]}}, "dipole_of_the_free_adsorbate_debye": 1.12, "work_function_clean_and_covered_eV": [5.76, 5.32], "d_band_centre_of_the_clean_site_from_the_fermi_level_eV": {"Ir": -2.27}, "vibrations": {"about": "Harmonic and unscaled. The slab is fixed but for atoms bonded to the adsorbate (unless 6.5 or more times as heavy as their partner), so some modes are partly the slab's. The zero-point change is with all of it fixed. The adsorbed list has only modes with over 12% of their kinetic energy on the adsorbate. Modes against the surface are rough, and those under 100 cm⁻¹ aren't listed.", "free_per_cm": [2974], "adsorbed_per_cm": [2602, 601, 361, 154, 123], "change_of_zero_point_energy_on_adsorption_eV": 0.06}, "structure": {"about": "In Å, from the slab's nearest atom, with z along the outward normal.", "cell_ang": [[10.844, 0.0, 0.0], [-5.422, 9.391, 0.0], [0.0, 0.0, 25.0]], "adsorbate": ["Cl -2.50 -1.43 1.28", "H -1.36 -0.78 1.24"], "nearest_atoms_of_the_slab": ["O 0.00 0.00 0.00", "Ir -2.67 -1.54 -1.25", "Ir -1.37 0.85 -1.26", "Ir 0.06 -1.61 -1.27", "O -5.38 0.02 -0.04", "O -2.67 -4.67 -0.04", "Ir -3.98 0.85 -1.25", "Ir -1.25 -3.87 -1.25", "Ir -5.40 -1.62 -1.24", "Ir -4.10 -3.87 -1.24"]}}, "as_the_other_functionals_relaxed_it": {"rev-vdW-DF2": {"lattice_longer_by_percent": 0.6, "bond_from_its_Cl_to_Ir_ang": 2.57}, "vdW-DF2": {"lattice_longer_by_percent": 4.0, "binding": "No atom of it is within bonding distance of the surface. It donates 1 hydrogen bond.", "distance_from_its_Cl_to_Ir_ang": 3.2}, "RPBE": {"lattice_longer_by_percent": 1.4, "binding": "No atom of it is within bonding distance of the surface. It donates 1 hydrogen bond.", "distance_from_its_H_to_Ir_ang": 3.83}}, "orbital_levels_from_the_vacuum_eV": {"about": "An empty level within 1.2 eV of the vacuum is left out.", "r²SCAN+rVV10": {"free_adsorbate": {"highest_filled": -8.34}}}, "runs_below": "They are those on the slab with its adsorbate, and any that ran out of memory. The references' had like inputs, and are left out with their warnings. The first steps were stopped after six on purpose, which the DFT code can call a failure.", "run_times": ["relaxations with a learned potential, and not DFT (70 atoms): 9 s on one shared H100.", "search for poses with the learned potential PET-MAD-S 1.6.0 and D3 (70 atoms): 1,046 s on 16 vCPUs (AMD EPYC).", "r²SCAN+rVV10 first steps from several poses in the DFT code, 4 runs (70 atoms): 328 to 739 s each on 8 vCPUs (AMD EPYC).", "r²SCAN+rVV10 relaxation, 3 runs (70 atoms): 170 to 272 s each on 8 vCPUs (AMD EPYC).", "r²SCAN+rVV10 forces at displaced structures, for vibrations, in the DFT code (70 atoms): 1,743 s on 8 vCPUs (AMD EPYC).", "r²SCAN+rVV10 single point, 2 runs (70 atoms): 536 to 841 s each on 8 vCPUs (AMD EPYC).", "rev-vdW-DF2 relaxation, 2 runs (70 atoms): 176 to 201 s each on 8 vCPUs (AMD EPYC).", "rev-vdW-DF2 single point, 2 runs (70 atoms): 125 to 129 s each on 8 vCPUs (AMD EPYC).", "vdW-DF2 relaxation, 2 runs (70 atoms): 276 to 422 s each on 8 vCPUs (AMD EPYC).", "vdW-DF2 single point, 2 runs (70 atoms): 142 to 160 s each on 8 vCPUs (AMD EPYC).", "RPBE relaxation, 2 runs (70 atoms): 152 to 391 s each on 8 vCPUs (AMD EPYC).", "RPBE single point, 2 runs (70 atoms): 118 to 140 s each on 8 vCPUs (AMD EPYC)."]}